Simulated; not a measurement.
{"formula": "GeS2", "space_group": "Fdd2", "property": "refractive index and optical absorption", "method": {"name": "r²SCAN+rVV10 by independent particles, moved to HSE06's gap, without excitons, local fields, phonons or spin–orbit coupling", "program": "dft", "known_error": "In our tests on 54 crystals with direct gaps over 1.2 eV, it missed the refractive index measured below the gap by 3% on average, while Abbe numbers were about a quarter too high, and absorption near the edge was often only half the measured."}, "notes": ["The onsets share the error of HSE06's gap. In our tests on 150 semiconductors to which it gave 1 to 4 eV, HSE06 missed the measured gap by 0.3 eV on average, and was up to about 1 eV too narrow in ionic ones.", "Coordinates of k are in the reciprocal axes of the conventional cell.", "The remaining notes are on the crystal's structure and ground state.", "The gap in r²SCAN+rVV10 is typically 20 to 30% too narrow, by our tests."], "values": {"refractive_index_at_long_wavelengths": 2.26, "electronic_permittivity": 5.11, "refractive_index_at_589_nm": 2.36, "refractive_index_at_589_nm_by_polarisation": {"along a": 2.38, "along b": 2.38, "along c": 2.32}, "birefringence_at_long_wavelengths": 0.052, "birefringence_at_589_nm": 0.064, "abbe_number": 17, "onset_of_direct_absorption_at_1_per_μm_eV": 3.62, "onset_above_band_gap_eV": 0.09, "onset_of_direct_absorption_at_10_per_μm_eV": 3.98, "direct_absorption_at_589_nm_per_μm": 0, "efficiency_of_an_ideal_solar_cell_0.5_μm_thick_by_direct_absorption_percent": 0.8}, "measured": ["Measured: refractive index 2.25 (orthorhombic, single crystal, least principal value, yellow light).", "Measured: refractive index 2.3 (orthorhombic, single crystal, greatest principal value, yellow light)."], "structure": {"cell": {"a": 11.762, "b": 22.524, "c": 6.885}, "sites": [["Ge", "8a", 0, 0, 0], ["Ge", "16b", 0.1243, 0.1124, 0.2664], ["S", "16b", 0.0497, 0.4258, 0.3032], ["S", "16b", 0.0595, 0.3716, 0.8175], ["S", "16b", 0.0908, 0.2712, 0.4115]], "relaxed_in": "r²SCAN+rVV10", "starting_structure": "a calculated one from the Materials Project"}, "ground_state": {"method": "r²SCAN+rVV10", "program": "dft", "energy_above_hull_meV_per_atom": 6, "magnetic_order": "none"}, "notes_on_the_results": {"notes": ["Every transition is moved up by 0.78 eV, which makes the least direct gap 3.60 eV, as in HSE06. The band gap in HSE06 is 3.53 eV, and without phonons nothing is absorbed between the two.", "The transition across r²SCAN+rVV10's least direct gap, at a point near k = (0, 0.25, 0.2), is weak: its Kane energy 2|p|²/m is 0.05 eV, as a mean over polarisations (0.16 along a, 0.00 along b and 0.00 along c). The first transition at that point whose mean Kane energy is 1 eV or more lies 0.92 eV higher.", "The polarisations' onsets lie close together: their spread, from where one reaches 1 per μm to where all do, is 0.03 eV.", "Up to 11 eV, the mean ε₂, smoothed, has peaks of 3.8 at 4.7 eV and 8.9 at 6.3 eV.", "The remaining notes are on the crystal's structure and ground state.", "The crystal's relaxation began in space group Pc with 36 atoms in the primitive cell, and ended within 0.03 Å of the higher symmetry of space group Fdd2.", "The crystal lies 6 meV per atom above another structure of this formula, a measured one (COD 1528803) in space group I-42d."]}, "run_times": {"this_property": ["HSE06 single point with band energies (18 atoms, 20 k-points, bands at 6 k-points): 50 s on 16 vCPUs (AMD EPYC).", "r²SCAN+rVV10 single point with independent-particle optics, 2 runs (18 atoms, 48 k-points): 83 s (1 k-point for the optics, 37 empty bands) and 9.2 min (83 empty bands) on 4 vCPUs (AMD EPYC).", "Together these used 55 vCPU-minutes."]}}